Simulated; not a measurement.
{"formula": "Na3PdGa3O8", "space_group": "R-3m", "property": "spin–orbit splittings at the band edges", "method": {"name": "r²SCAN with spin–orbit coupling", "program": "dft", "known_error": "In our tests on 11 semiconductors with no atom heavier than tellurium, r²SCAN's split-off energies were typically 5% under the measured ones (in Carrier and Wei, arXiv:cond-mat/0403409), while its gaps are usually too narrow, and its spin splittings have had only one test against measurement (Sakano et al., arXiv:1205.3005)."}, "notes": ["The bands, and so the gap, were made self-consistent with spin–orbit coupling, with no atom moved.", "The crystal has an inversion, which with time reversal keeps every level twofold, so no band's spins are split.", "Coordinates of k are in the reciprocal axes of the conventional cell.", "The remaining notes are on the crystal's structure and ground state.", "In our tests on compounds of Rh, Ir, Pd, Pt or Au with oxygen or a halogen, the gap in r²SCAN was typically 30 to 50% narrower than HSE06's, which may itself be too wide."], "structure": {"cell": {"a": 5.958, "c": 16.108}, "sites": [["Na", "9d", 0.5, 0, 0.5], ["Pd", "3a", 0, 0, 0], ["Ga", "9e", 0.5, 0, 0], ["O", "6c", 0, 0, 0.2678], ["O", "18h", 0.1666, 0.8334, 0.0642]], "relaxed_in": "r²SCAN", "starting_structure": "a calculated one from the Alexandria database"}, "values": {"r²SCAN_gap_without_the_coupling_eV": 2.28, "r²SCAN_gap_with_the_coupling_eV": 2.26, "valence_top_at": "Γ", "conduction_bottom_at": "zone-boundary point k = (0, 0.5, 1)", "valence_spin_splitting_meV": 0, "valence_spin_splitting_coefficient_α_eV_Å": 0, "conduction_spin_splitting_meV": 0, "conduction_spin_splitting_coefficient_α_eV_Å": 0}, "ground_state": {"method": "r²SCAN", "program": "dft", "energy_above_hull_meV_per_atom": 0, "magnetic_order": "none"}, "notes_on_the_results": {"notes": ["Without the coupling, the valence edge at Γ has three levels within 102 meV. With it, the second pair of levels there lies 45 meV lower than the first, and the third 141 meV lower. The closest fit to one threefold level has a split-off energy of 62 meV. That doesn't count as a value, since unrelated levels can fit an energy so far under their spread by chance.", "Without the coupling, the conduction edge isn't a threefold level that lies clear of the other bands, so it gets no split-off energy."]}, "run_times": {"this_property": ["r²SCAN+SOC single point with band energies (15 atoms, 4×4×4 k-mesh, with a search for the band edges over many further k-points): 13 s on 16 vCPUs (Intel Xeon)."]}}